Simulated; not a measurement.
{"formula": "FeGa2Cl6", "space_group": "C2/c", "property": "relaxed structure and formation energy", "method": {"name": "r²SCAN+U+rVV10 (U = 2.5 eV on Fe)", "program": "dft", "known_error": "On oxides and halides with a U in our tests, it missed measured formation enthalpies by 0.03 eV per atom and volumes by 2% on average. Its competing phases and elements may have used any of our builds. Put on one zero, their energies agreed within 0.13 meV per atom in nine of ten, but about one magnetic run in fifty ended in another state."}, "notes": ["A learned potential took the relaxation's first steps, and DFT finished it. No distortion of lower symmetry was looked for, except any that an order of spins or orbitals brings, so the crystal may be unstable against one.", "The hull is built from a list of measured and predicted phases of these elements, in the same method. Most of those were relaxed by a learned potential and then loosely by DFT, which in a few left the potential's cell as it was.", "The energies of the metals with a U, and of O₂, F₂ and Cl₂, each have a shift that is fitted to measured formation enthalpies.", "A label such as Cl1 counts that element's sites, in the structure's order.", "The formation energy is relative to Fe's fitted energy, α-Ga and Cl₂'s fitted energy.", "Our list of phases has no other structure of this formula, so none was compared.", "Its gap is called direct or indirect in the zone of the magnetic cell, which is twice as large as the crystal's primitive cell and folds its bands.", "In our tests on five chlorides and bromides, the gap in r²SCAN with a U was up to 1.5 eV too narrow.", "r²SCAN+U+rVV10 can choose the wrong magnetic order, or give one to a crystal that really has none."], "caution": "Some of these results are doubtful; see the notes after them.", "structure": {"cell": {"a": 13.828, "b": 10.588, "c": 6.243, "beta": 100.64}, "sites": [["Fe", "4e", 0, 0.0587, 0.25], ["Ga", "8f", 0.0876, 0.4197, 0.2599], ["Cl", "8f", 0.1013, 0.0912, 0.5894], ["Cl", "8f", 0.172, 0.4245, 0.6142], ["Cl", "8f", 0.13, 0.2488, 0.1109]], "relaxed_in": "r²SCAN+U+rVV10 (U = 2.5 eV on Fe)", "before_relaxation": {"source": "a calculated one from the Alexandria database", "space_group": "C2/c", "cell": {"a": 14.937, "b": 13.616, "c": 6.048, "beta": 98.45}, "sites": [["Fe", "4e", 0, 0.0008, 0.25], ["Ga", "8f", 0.0826, 0.4108, 0.2815], ["Cl", "8f", 0.0836, 0.0901, 0.5322], ["Cl", "8f", 0.1393, 0.4381, 0.66], ["Cl", "8f", 0.1675, 0.2962, 0.1851]]}}, "values": {"formation_energy_eV_per_atom": -1.14, "energy_above_hull_meV_per_atom": 55, "band_gap_eV": 2.74, "gap_is_direct": true, "least_direct_gap_eV": 2.74, "density_g_per_cm3": 3.02, "volume_Å3_per_atom": 24.96, "magnetic_order": "antiferromagnetic", "kind_of_order_is_decided_in_this_method": true, "net_moment_μB_per_formula_unit": 0.0, "dimensions_of_bonding": 1, "is_polar": false, "nearest_neighbours_Å": {"Ga–Cl": 2.16, "Fe–Cl": 2.34}, "neighbours": {"Fe": "6 Cl (2 at 2.34, 2 at 2.45 and 2 at 2.93 Å) [FeCl₆ octahedron, uneven bonds, angles 83 to 100°]", "Ga": "3 Cl (1 at 2.16 and 2 at 2.30 Å) and 1 Ga at 2.40 Å [GaCl₃, with angles of 99, 103 and 108°]", "Cl1": "2 Fe at 2.34 and 2.45 Å (89° apart)", "Cl2": "2 Ga at 2.30 Å (101° apart)", "Cl3": "1 Ga at 2.16 Å and 1 Fe at 2.93 Å (Ga–Cl–Fe 103°)"}, "shortest_distances_of_other_pairs_Å": {"Fe–Fe": 3.36}, "lowest_mixture_of_other_formulas": [{"formula": "GaCl2", "space_group": "C2/m", "share_of_atoms": 0.667, "formation_energy_eV_per_atom": -1.184, "structure_is_by_analogy": true}, {"formula": "FeCl2", "space_group": "C2/m", "share_of_atoms": 0.333, "formation_energy_eV_per_atom": -1.217, "structure_is_from": "the Materials Project"}], "energy_above_that_mixture_meV_per_atom": 55}, "notes_on_the_results": {"notes": ["The crystal's relaxation moved far from the starting structure.", "Through its 6 Cl, Fe shares edges with 2 Fe, and corners with 2 Ga. Through its 3 Cl, Ga shares corners with 1 Fe and 2 Ga (Ga–Cl–Ga 101°).", "The strongest bonds, judged by their lengths, form chains, and the shortest contact between those is Fe–Cl at 2.93 Å.", "The GaCl₂ in the mixture lies 30 meV per atom below a measured form, which is in space group Pnna (COD 2107309).", "In its magnetic order, a distortion shifts atoms by up to 0.02 Å, which is averaged out in the structure that is given. Before that averaging, Fe has 6 Cl (4 at 2.34 to 2.45 and 2 at 2.91 to 2.96 Å).", "Occupations of the d shells' natural orbitals, out of 1 for each spin, with U = 2.5 eV on Fe: Fe, majority 1.00 × 4, 0.99 and minority 0.99, 0.15, 0.06, 0.04 × 2.", "The electrons with a U may settle in several states, and this is the lowest that a search found in this cell."]}, "run_times": {"relaxation_and_ground_state": ["The learned potential PET-OMat, first guess at the structure, which DFT may not use (18 atoms): 15 s on 4 vCPUs (AMD EPYC).", "r²SCAN+U+rVV10 single point, 18 runs (spin-polarised): from 12 s (18 atoms, 36 k-points, light settings) to 54 s (36 atoms, 24 k-points, light settings) on 16 vCPUs, summing to 7.7 min.", "r²SCAN+U+rVV10 single point, 4 runs (18 atoms, light settings): from 14 s (18 k-points) to 57 s (18 k-points, spin-polarised) on 4 vCPUs (Intel Xeon), summing to 2.5 min.", "r²SCAN+U+rVV10 search for the lowest filling of the orbitals (18 atoms, 9 k-points, spin-polarised, light settings): 9.5 min on 4 vCPUs (Intel Xeon).", "r²SCAN+U+rVV10 search for the lowest filling of the orbitals (36 atoms, 4 k-points, spin-polarised, light settings): 1.8 min on 16 vCPUs (Intel Xeon).", "r²SCAN+U+rVV10 relaxation, 5 runs (spin-polarised): from 26 s (18 atoms, 30 k-points, 2 steps) to 11 min (36 atoms, 54 k-points, 8 steps) on 16 vCPUs (Intel Xeon), summing to 14 min.", "r²SCAN+U+rVV10 single point with band energies, 3 runs (36 atoms, 54 k-points, spin-polarised): from 2.3 min (bands at 46 k-points) to 3.2 min (bands at 82 k-points) on 16 vCPUs (Intel Xeon), summing to 7.9 min.", "Together these used 9.1 vCPU-hours."]}}